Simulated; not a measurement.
{"formula": "KCuS", "space_group": "Pnma", "property": "quasiparticle band gap", "method": {"name": "G₀W₀ from r²SCAN with the DFT code's correction for the incomplete basis, without phonons or spin–orbit coupling, but for the values that name the coupling", "program": "The DFT code, with the basis correction from", "known_error": "In our tests on 40 compounds of Cu, G₀W₀ from r²SCAN with the basis correction and the self-energy's diagonal alone missed 26 measured band gaps by 0.3 eV on average (by 14% in the median) and by 0.8 at worst, and was too wide in 6 and too narrow in 20. It lay from 0.19 eV below to 0.78 eV above the 14 measured optical gaps, which excitons can lower, and differed from them by 7% in the median. Spin–orbit coupling was included in those tests."}, "notes": ["For the gap with spin–orbit coupling, each band edge is moved as the coupling moves it in r²SCAN.", "Excitons absorb light below this gap: by some tens of meV in a covalent semiconductor, by up to several tenths of an eV in an oxide, and by 1 to 4 eV where molecular ions or separate groups, such as NO₂⁻ or VO₄³⁻, hold them.", "Coordinates of k are in the reciprocal axes of the conventional cell.", "The remaining notes are on the crystal's structure and ground state.", "A real form can lie above another if it is made at high pressure or temperature. DFT can also misrank two forms, as r²SCAN puts rutile above anatase, and hcp Co above bcc."], "caution": "Some of these results are doubtful; see the notes after them.", "structure": {"cell": {"a": 10.629, "b": 5.224, "c": 6.179}, "sites": [["K", "4c", 0.1556, 0.25, 0.4791], ["Cu", "4a", 0, 0, 0], ["S", "4c", 0.4114, 0.25, 0.7278]], "relaxed_in": "r²SCAN+rVV10", "starting_structure": "a calculated one from the Materials Project"}, "values": {"band_gap_eV": 3.5, "gap_type": "indirect, but nearly direct", "valence_top_at": "zone-boundary point k = (0, 0, 0.5)", "conduction_bottom_at": "Γ", "least_direct_gap_eV": 3.54, "least_direct_gap_at": "Γ", "numerical_error_eV": 0.33, "quasiparticle_weight_at_valence_top": 0.7, "quasiparticle_weight_at_conduction_bottom": 0.8, "gap_between_the_same_states_in_r²SCAN_eV": 1.92, "gap_between_the_same_states_with_bare_exchange_eV": null, "band_gap_with_spin_orbit_eV": 3.5, "least_direct_gap_with_spin_orbit_eV": 3.53}, "ground_state": {"method": "r²SCAN+rVV10", "program": "dft", "energy_above_hull_meV_per_atom": 24, "band_gap_eV": 1.87, "magnetic_order": "none"}, "notes_on_the_results": {"notes": ["G₀W₀ starts from r²SCAN without rVV10, whose gap on this structure is 1.92 eV.", "Other k-points, in another valley or along a flat band, lie so near an edge in energy that whether the gap is direct is too close to tell. Taken at face value, the valence band is 0.01 eV lower at the zone-boundary point k = (0.5, 0, 0.5) than at the zone-boundary point k = (0, 0, 0.5).", "In r²SCAN+rVV10 the valence-band top is at the zone-boundary point k = (0.5, 0, 0.5), where G₀W₀'s band is too near its own top to tell which is higher.", "On 18 k-points, with the screening and the empty bands cut off at 100 eV, G₀W₀'s gap is an unconverged 2.68 eV between the final edge states. Extrapolating the mesh, from 8 and 18 points, changes that by 0.00 eV. The DFT code's own correction for the incomplete basis, taken from two further runs on that finer mesh, one without it and one with it and with the program's own choice of bands and screening cutoff, changes it by +0.82 eV. An edge lies between the mesh's points, where the correction is interpolated. The numerical error is about ±0.33 eV, mostly from the basis. The basis's share of that error isn't measured for this crystal, but is taken as 40% of the correction, and at least 0.25 eV.", "An edge lies at a k-point that only the coarser mesh has, so the gap with bare exchange isn't given.", "The compact d levels of Cu converge very slowly with the basis in GW, so where they form a band edge, the gap rests on the DFT code's correction for that basis, and may be off by a few tenths of an eV.", "Spin–orbit coupling changes r²SCAN's gap by under 0.02 eV.", "As is usual, this G₀W₀ takes only the self-energy's diagonal, and linearises the quasiparticle equation. The weights Z are from the runs without the basis correction.", "The DFT code gives the quasiparticle levels and their correction for the basis, and our own scripts extrapolate them in k-points and interpolate them onto a denser mesh of k-points.", "The remaining notes are on the crystal's structure and ground state.", "Another structure of this formula, one from Alexandria in space group Cmcm, lies 12 meV per atom below the crystal."]}, "run_times": {"this_property": ["G₀W₀@r²SCAN quasiparticle energies with their ground state (12 atoms, 8 k-points, 847 bands, 100 eV screening cutoff): 38 s on 4 vCPUs (Intel Xeon).", "G₀W₀@r²SCAN quasiparticle energies with their ground state (12 atoms, 18 k-points, 847 bands, 100 eV screening cutoff): 38 s on 16 vCPUs (Intel Xeon).", "r²SCAN+rVV10 single point with band energies, 2 runs (12 atoms, 36 k-points): 10 s (bands at 6 k-points) and 10 s (bands at 1 k-point) on 4 vCPUs (Intel Xeon).", "G₀W₀@r²SCAN quasiparticle energies without the basis correction, with their ground state (12 atoms, 18 k-points, 847 bands, 100 eV screening cutoff): 2.3 min on 4 vCPUs (Intel Xeon).", "G₀W₀@r²SCAN quasiparticle energies with the basis correction, with their ground state (12 atoms, 18 k-points, 490 bands, 100 eV screening cutoff): 2.2 min on 4 vCPUs (Intel Xeon).", "r²SCAN single point, 2 runs (12 atoms): 11 s (36 k-points) and 14 s (108 k-points) on 4 vCPUs (AMD EPYC).", "r²SCAN single point with band energies (12 atoms, 36 k-points, bands at 67 k-points): 7 s on 16 vCPUs (AMD EPYC).", "r²SCAN single point with band energies (12 atoms, 36 k-points, bands at 15 k-points): 12 s on 4 vCPUs (AMD EPYC).", "r²SCAN+SOC single point with band energies (12 atoms, 36 k-points, with a search for the band edges over many further k-points): 13 s on 16 vCPUs (Intel Xeon).", "r²SCAN single point with band energies (12 atoms, 36 k-points, bands at 1 k-point): 9 s on 4 vCPUs (Intel Xeon).", "Together these used 40 vCPU-minutes."]}}